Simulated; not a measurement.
{"formula": "Fe5CoIr6", "space_group": "C2/m", "property": "plasma frequency and Fermi velocity", "method": {"name": "r²SCAN", "program": "The DFT code and BoltzTraP2 26.3.1", "known_error": "In our tests on 28 metals, its plasma frequencies missed the measured ones by 13% in the median and were mostly too high, most of all in the magnets Fe and FeSn, at 1.7 and 2.6 times the measured."}, "notes": ["BoltzTraP2 interpolated the bands from 7684 irreducible k-points. The sums over the Fermi surface are at 300 K, without spin–orbit coupling. The plasma frequency is Drude's, unscreened. All electrons are taken to have one mean free path λ, which isn't calculated. Correlations that make electrons heavier are left out.", "These are the figures of the magnetic order that is given, and can change much with that order.", "The remaining notes are on the crystal's structure and ground state.", "r²SCAN puts the magnetic metals Cr, Fe and Co too low in energy beside many of their compounds, so one that has been made can seem unstable, most of all where that element is among its competing phases.", "r²SCAN can give a metal moments that are too large, or that the real one lacks, and can choose the wrong order."], "values": {"plasma_frequency_eV": 4.54, "rms_fermi_velocity_1e5_m_per_s": 4.3, "resistivity_times_mean_free_path_1e-16_ohm_m2": 11.1, "lowest_plasma_frequency_eV": 4.14, "highest_plasma_frequency_eV": 5.21, "resistivity_times_mean_free_path_along_best_axis_1e-16_ohm_m2": 8.7, "resistivity_times_mean_free_path_along_worst_axis_1e-16_ohm_m2": 13.2, "spin_polarisation_of_current_percent": -21}, "structure": {"cell": {"a": 13.062, "b": 5.558, "c": 4.413, "beta": 97.33}, "sites": [["Fe", "2a", 0, 0, 0], ["Fe", "4i", 0.1671, 0, 0.6671], ["Fe", "4i", 0.333, 0, 0.3323], ["Co", "2b", 0, 0.5, 0], ["Ir", "4h", 0, 0.2503, 0.5], ["Ir", "8j", 0.1667, 0.2503, 0.1673]], "relaxed_in": "r²SCAN", "starting_structure": "a calculated one from the Alexandria database"}, "ground_state": {"method": "r²SCAN", "program": "dft", "energy_above_hull_meV_per_atom": 35, "magnetic_order": "ferrimagnetic"}, "notes_on_the_results": {"notes": ["The plasma frequency is 5.21 eV at 32° from the normal to the ab plane, 4.17 along b and 4.14 at 14° from [10−1], with a root mean square of 4.54.", "The resistivity times λ is 8.70 × 10⁻¹⁶ Ω m² at 32° from the normal to the ab plane, 12.7 along b and 13.2 at 15° from [10−1], with a harmonic mean of 11.1.", "The mean plasma frequency is 2.86 eV for the majority spin and 3.52 eV for the minority spin, which add in squares. In these sums the two spins have 0.32 and 0.25 states per eV and atom, with root-mean-square velocities of 3.60 and 5.05 × 10⁵ m/s. With one relaxation time, the current's spin polarisation is 21%, in favour of the minority spin."]}, "run_times": {"this_property": ["r²SCAN single point with band energies, 32 runs (12 atoms, 540 k-points, spin-polarised): from 33 s (bands at 452 k-points) to 2.1 min (bands at 320 k-points) on 16 vCPUs, summing to 37 min.", "BoltzTraP2, band interpolation and Boltzmann transport, 4 runs (12 atoms, 18 bands): from 9 s (139 irreducible k-points) to 76 s (2,822 irreducible k-points) on 4 vCPUs, summing to 1.8 min.", "BoltzTraP2, band interpolation and Boltzmann transport (12 atoms, 18 bands, 7,684 irreducible k-points): 4.4 min on 32 vCPUs (AMD EPYC).", "Together these used 12 vCPU-hours."]}}